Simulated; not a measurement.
{"series": "The resistance of the (32-52) twin boundary in hcp conductors", "what_changes": "the conductor, and with it any crystal structure and the boundary's lowest form, such as which element lies on its plane", "about": "These values are gathered from the members' own records, and the series may have further members that aren't given here. A pair of members is compared in the methods that have both. The methods disagree on it if two put it in opposite orders, each by more than any stated margin, and it's otherwise too close to tell if one is within that margin. Signs are counted likewise. A percentage is null where the mean size is within the margin. Agreement between methods doesn't show that they're right.", "quantities": [{"quantity": "the specific resistance at 300 K, in fΩ m²", "methods_and_checks": [{"for": ["Co (hcp)"], "about": "The resistance leaves out the perfect crystals' ballistic one. In a magnet each spin's resistance is found alone, and the two are combined in parallel. This method missed its lab check. As a share of what measured polycrystals show for each boundary crossed, which is itself uncertain by up to twofold, the median resistance of clean coincidence boundaries was about 90% in Al, 20% in Cu and 20% in Ni. Against less certain measurements it was about 50% in Au and 80% in Mo. Aluminium's coherent twin resisted 9 times as much as in its one measurement, in each of two programs. Earlier studies by this method missed too, as real boundaries in bulk metals resisted more than the calculated ones."}, {"for": ["Hf (hcp)"], "about": "Landauer transmission from plane-wave DFT, in r²SCAN, PBEsol, LAK (the meta-GGA of Lebeda, Aschebrock and Kümmel) and PBEsol+SOC (with spin–orbit coupling), across one flat, ordered boundary that r²SCAN relaxed from potentials' proposals. The resistance leaves out the perfect crystals' ballistic one. This method missed its lab check. As a share of what measured polycrystals show for each boundary crossed, which is itself uncertain by up to twofold, the median resistance of clean coincidence boundaries was about 90% in Al, 20% in Cu and 20% in Ni. Against less certain measurements it was about 50% in Au and 80% in Mo. Aluminium's coherent twin resisted 9 times as much as in its one measurement, in each of two programs. Earlier studies by this method missed too, as real boundaries in bulk metals resisted more than the calculated ones."}, {"for": ["Ru (hcp)", "Zr (hcp)"], "about": "Landauer transmission from plane-wave DFT, in r²SCAN, PBEsol and LAK (the meta-GGA of Lebeda, Aschebrock and Kümmel), across one flat, ordered boundary that r²SCAN relaxed from potentials' proposals. The resistance leaves out the perfect crystals' ballistic one. This method missed its lab check. As a share of what measured polycrystals show for each boundary crossed, which is itself uncertain by up to twofold, the median resistance of clean coincidence boundaries was about 90% in Al, 20% in Cu and 20% in Ni. Against less certain measurements it was about 50% in Au and 80% in Mo. Aluminium's coherent twin resisted 9 times as much as in its one measurement, in each of two programs. Earlier studies by this method missed too, as real boundaries in bulk metals resisted more than the calculated ones."}], "members": [{"member": "Co (hcp)"}, {"member": "Hf (hcp)", "note": "Few or none of the search's random starts led straight to this form, so a lower one may well exist. The bicrystal in which it was searched was distorted even in its grains' middles, so thicker grains may have another form.", "r²SCAN": 2.53, "PBEsol": 2.37, "LAK": 2.66, "PBEsol+SOC": 2.39}, {"member": "Ru (hcp)", "r²SCAN": 0.733, "PBEsol": 0.735, "LAK": 0.74}, {"member": "Zr (hcp)", "note": "Its disturbed atoms lie in separate layers, or spread over more than 9 Å, so it may include a fault beside the named boundary, and its values are those of the whole. Few or none of the search's random starts led straight to this form, so a lower one may well exist. A lower candidate was set aside, since its grains had distorted to their middles or its relaxation hadn't ended. The bicrystal in which it was searched was distorted even in its grains' middles, so thicker grains may have another form.", "r²SCAN": 2.24, "PBEsol": 2.18, "LAK": 2.34}]}]}